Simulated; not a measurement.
{"subject": "A step of wet etching: the Si–Br bond of Si(SiH₃)₃–Br, attacked in water by HF₂⁻, with 3 further water molecules", "context": "The cluster is a free molecule that stands for one site of silicon after a halogen's etch, with no lattice to hold it. The etchant is met in buffered and dilute HF. Clusters and etchants are crossed systematically, so this needn't be a workable etch, and one step's rate isn't a film's etch rate.", "cluster_smiles": "[SiH3][Si:1]([SiH3])([SiH3])[Br:2]", "etchant_smiles": "[F-:3].F", "numbered_atoms": "1 is the centre, 2 leaves it, and 3 or an atom like it attacks. Protons on N, O, S and halogens are free to move, so the names are of the starting forms.", "total_charge": -1, "method": {"search": "A learned potential (OrbMol-v2), with a correction for the solvent that we fitted to DFT, searched at random for the complexes, intermediates and saddles, with protons passing directly or by way of the other molecules. It kept only paths on which the named etchant breaks the named bond, though a water may bind the centre too, and which leave the cluster's other bonds whole. So an attack by another of the molecules, on another bond or on a capping group may be faster. Most of that search ran on a quicker network that we taught to copy the potential, which then refined the lowest. All structures are closed shells, so no path by way of radicals, or of the solid's own electrons and holes, was searched.", "structures_and_vibrations": "B3LYP-D4 in PySCF, in a C-PCM continuum of water with SMD's radii (but at least 2 Å for metals), then converged the lowest candidates, followed each saddle downhill to both its ends by relaxations in short steps, and gave the vibrations, by differences of its forces. Its basis is def2-SVP on H to F, and def2-TZVP on heavier atoms without the main groups' f functions, with diffuse functions on N, chalcogens and halogens. Every structure, vibration and energy here is from DFT or beyond. ", "energies": "Final energies are single points by PySCF, in the def2-TZVPD basis with density fitting, in SMD's continuum of water at 25 °C, with SMD18's radii for Br and I and at least 2 Å for each metal. Elements past Kr have def2's scalar-relativistic core potentials, and there is no other relativity, no spin–orbit coupling and no counterpoise correction. The second continuum is C-PCM, with 1.2 times the van der Waals radii (1.32 Å for H, and at least 2.4 Å for metals) and no surface tensions. The values in a vacuum are on the same structures. There most ions with two or more negative charges don't bind their last electrons, which only the basis holds in. CCSD(T) is a composite estimate of its basis limit in a vacuum, with ωB97M-V's solvation energy added: Hartree–Fock in quadruple zeta, MP2's correlation extrapolated from triple and quadruple zeta (both by PySCF), and Psi4's DLPNO-CCSD(T) less its local MP2 in triple zeta, with its normal cut-offs, but for a tight one on pairs and looser ones on triples. The bases are jun-cc-pV(n+d)Z for H, B to F and Al to Cl, cc-pwCVnZ for the d block, and aug-cc-pwCVnZ less its highest diffuse shell for the heavier p block, with core potentials from Cu on. The d block's outer cores and the heavier p block's d shells are correlated, and other cores are frozen. On 14 small reactions of ours, the local approximation was 0.014 eV (0.6% of their mean size) from canonical CCSD(T) on average, and at most 0.04 eV (3%), and bound every complex a little too weakly.", "charges_and_bond_orders": "Charges, Wiberg's bond orders (both in intrinsic atomic orbitals) and frontier levels are ωB97M-V's in SMD. Atoms are numbered by their lines in that point's own structure, and angles are in degrees.", "free_energies": "A free energy adds to each method's energy the zero-point and thermal terms of a rigid rotor and harmonic oscillator, with Grimme's free-rotor entropy for soft modes, at 1 mol/L. Each state is the lowest arrangement that was found for it, with no symmetry number or entropy of conformers, so values are for one bond. Changes of conformer and of hydrogen bonds, the moves of protons away from an intermediate's centre or within the reactants' and products' complexes, and a metal's uptake of water are all taken to be fast.", "barriers_and_rates": "The barrier is the largest rise in free energy along the path, from the separate reactants, their complex, or any intermediate that is reached before that rise's top. B3LYP-D4, with estimated thermal terms, judges which minima off the path are so reached. But where such a minimum seemed deep enough to raise the barrier, and its way in lay within about 30 kJ/mol of that top, ωB97M-V at 25 °C settles it for all methods. Every method's barrier is along the path that is lowest by ωB97M-V, which needn't be its own lowest. Rates are Eyring's, with no tunnelling or recrossing. The continuum is that of pure water at 25 °C at every temperature, which is a rough stand-in for a hot or concentrated bath, and its own entropy is counted in the energy. Bringing molecules together costs a gas's entropy here, so a barrier from the separate reactants probably grows too fast with temperature, by roughly 15 kJ/mol in 100 K, and these rates give no reliable activation energy."}, "known_errors": "These calculations missed their check against measurements, in every method. On 31 measured rates of molecules in water, ωB97M-V's barriers are 13 kJ/mol (17%) off on average, which is over a hundredfold in rate. It orders 49 of 53 clearly different pairs of molecules' rates rightly, but its differences are about as far off as the measured ones are large. Against 19 etch rates of Si, Ge and their compounds, each taken as one site's barrier, it's 27 kJ/mol (30%) off, and orders only 16 of 21 clear pairs rightly, so it doesn't predict selectivities. Its 22 activation energies are 30 kJ/mol (51%) too low on average. No molecule tested an oxidation, fluoride's attack on Si, or any bond of Si or Ge but Si–O, and nothing tested HfO₂, ZrO₂, a low-k film or any III–V compound but AlN. In our own tests, three new searches in place of the one, with an earlier and less thorough way of following them up, moved 102 barriers by 4 kJ/mol (6%) on average, 13 of them by over 10, and by at most 26. Converging and vibrating the structures again in a triple-zeta basis on every atom moved 21 smaller cases' barriers by 1.2 kJ/mol (1.4%) on average, and by at most 4. The forces leave out the grid's response. Adding it, on a finer grid, moved 34 structures' free energies by 0.3 kJ/mol on average (0.4% of a typical barrier), and by at most 3.", "separate_reactants": {"about": "The zero of every level is the cluster alone at 1 mol/L, and the etchant together with its waters at 1 mol/L, each in the continuum. The etchant's waters are arranged as in a further search, for forms with fewer hydrogen bonds, whose softer vibrations lower the free energy. ", "cluster": {"centre": "Si2", "centre's_charge": 0.14, "centre's_neighbours": [{"atoms": "Si2–Br5", "group": "Br, which leaves", "length_ang": 2.303, "bond_order": 0.86, "charge": -0.32, "hydrogen_bonds_accepted": 0}, {"atoms": "Si2–Si1", "group": "SiH₃", "length_ang": 2.346, "bond_order": 0.97, "charge": 0.42, "angle_from_the_leaving_atom": 106}, {"atoms": "Si2–Si3", "group": "SiH₃", "length_ang": 2.346, "bond_order": 0.97, "charge": 0.42, "angle_from_the_leaving_atom": 106}, {"atoms": "Si2–Si4", "group": "SiH₃", "length_ang": 2.346, "bond_order": 0.97, "charge": 0.42, "angle_from_the_leaving_atom": 106}], "highest_filled_eV": -9.547, "lowest_empty_eV": 0.407}, "etchant_with_its_waters": {"molecules": "HF₂⁻ + 3 H₂O", "highest_filled_eV": -11.33, "imaginary_modes_counted_as_real_per_cm": ["52i"]}}, "mechanism": "associative: the centre takes a new group, and the bond breaks afterwards", "lowest_path_found": [{"point": "held point 1", "what": "No clearly lower saddle was found for this part, in which Si2–F6 forms. So B3LYP-D4 held that bond at a series of lengths, and relaxed each structure from its neighbour, starting from an arrangement that the learned potential had searched for. This is that scan's highest point.", "scan's_lengths_ang": [1.76, 1.79, 1.94, 2.1, 2.27, 2.43], "scan's_B3LYP-D4_energies_above_a_minimum_with_the_bond_whole_kJ_per_mol": [23.2, 22.7, 26.5, 36.5, 39.2, 39.9], "free_energy_at_25_C_kJ_per_mol": {"ωB97M-V": 26.2, "PBE0-D3(BJ)": 33.9, "r²SCAN-D4": 28.0, "LC-ωPBE-D3(BJ)": 35.0, "CCSD(T)": 37.0, "ωB97M-V in C-PCM": 25.3}, "energy_without_thermal_terms_by_ωB97M-V_kJ_per_mol": -43.9, "centre": "Si2", "centre's_charge": 0.19, "centre's_neighbours": [{"atoms": "Si2–Br5", "group": "Br, which leaves", "length_ang": 2.379, "bond_order": 0.73, "charge": -0.43, "hydrogen_bonds_accepted": 0}, {"atoms": "Si2–Si1", "group": "SiH₃", "length_ang": 2.342, "bond_order": 0.97, "charge": 0.43, "angle_from_the_leaving_atom": 102}, {"atoms": "Si2–Si3", "group": "SiH₃", "length_ang": 2.345, "bond_order": 0.97, "charge": 0.43, "angle_from_the_leaving_atom": 102}, {"atoms": "Si2–Si4", "group": "SiH₃", "length_ang": 2.343, "bond_order": 0.97, "charge": 0.44, "angle_from_the_leaving_atom": 103}, {"atoms": "Si2–F6", "group": "F", "length_ang": 2.43, "bond_order": 0.1, "charge": -0.61, "hydrogen_bonds_accepted": 2, "angle_from_the_leaving_atom": 178}], "other_imaginary_modes_counted_as_real_per_cm": ["24i"]}, {"point": "intermediate 1", "what": "an adduct", "molecules": "Si₄H₉BrF⁻ + HF + 3 H₂O", "free_energy_at_25_C_kJ_per_mol": {"ωB97M-V": -14.2, "PBE0-D3(BJ)": -5.0, "r²SCAN-D4": -8.7, "LC-ωPBE-D3(BJ)": -2.1, "CCSD(T)": -3.2, "ωB97M-V in C-PCM": -27.6}, "energy_without_thermal_terms_by_ωB97M-V_kJ_per_mol": -87.5, "centre": "Si2", "centre's_charge": 0.42, "centre's_neighbours": [{"atoms": "Si2–Br5", "group": "Br, which leaves", "length_ang": 2.877, "bond_order": 0.27, "charge": -0.69, "hydrogen_bonds_accepted": 0}, {"atoms": "Si2–Si1", "group": "SiH₃", "length_ang": 2.34, "bond_order": 0.98, "charge": 0.4, "angle_from_the_leaving_atom": 80}, {"atoms": "Si2–Si3", "group": "SiH₃", "length_ang": 2.342, "bond_order": 0.98, "charge": 0.39, "angle_from_the_leaving_atom": 80}, {"atoms": "Si2–Si4", "group": "SiH₃", "length_ang": 2.34, "bond_order": 0.98, "charge": 0.4, "angle_from_the_leaving_atom": 80}, {"atoms": "Si2–F6", "group": "F", "length_ang": 1.745, "bond_order": 0.44, "charge": -0.6, "hydrogen_bonds_accepted": 2, "angle_from_the_leaving_atom": 180}]}, {"point": "held point 2", "what": "No clearly lower saddle was found for this part, in which Si2–Br5 breaks. So B3LYP-D4 held that bond at a series of lengths, and relaxed each structure from its neighbour, starting from an arrangement that the learned potential had searched for. All of that scan lies under a minimum with the bond whole, in another arrangement, so this is that minimum, with the bond held. Any barrier between the two arrangements isn't counted.", "scan's_lengths_ang": [2.89, 2.91, 3.06], "scan's_B3LYP-D4_energies_above_a_minimum_with_the_bond_whole_kJ_per_mol": [-5.9, -6.6, -9.2], "free_energy_at_25_C_kJ_per_mol": {"ωB97M-V": -13.8, "PBE0-D3(BJ)": -4.6, "r²SCAN-D4": -8.3, "LC-ωPBE-D3(BJ)": -1.7, "CCSD(T)": -2.7, "ωB97M-V in C-PCM": -27.2}, "energy_without_thermal_terms_by_ωB97M-V_kJ_per_mol": -87.5, "centre": "Si2", "centre's_charge": 0.42, "centre's_neighbours": [{"atoms": "Si2–Br5", "group": "Br, which leaves", "length_ang": 2.877, "bond_order": 0.27, "charge": -0.69, "hydrogen_bonds_accepted": 0}, {"atoms": "Si2–Si1", "group": "SiH₃", "length_ang": 2.34, "bond_order": 0.98, "charge": 0.4, "angle_from_the_leaving_atom": 80}, {"atoms": "Si2–Si3", "group": "SiH₃", "length_ang": 2.342, "bond_order": 0.98, "charge": 0.39, "angle_from_the_leaving_atom": 80}, {"atoms": "Si2–Si4", "group": "SiH₃", "length_ang": 2.34, "bond_order": 0.98, "charge": 0.4, "angle_from_the_leaving_atom": 80}, {"atoms": "Si2–F6", "group": "F", "length_ang": 1.745, "bond_order": 0.44, "charge": -0.6, "hydrogen_bonds_accepted": 2, "angle_from_the_leaving_atom": 180}]}, {"point": "the products' complex", "molecules": "Si₄H₉F + Br⁻ + HF + 3 H₂O", "free_energy_at_25_C_kJ_per_mol": {"ωB97M-V": -26.9, "PBE0-D3(BJ)": -18.5, "r²SCAN-D4": -21.7, "LC-ωPBE-D3(BJ)": -16.2, "CCSD(T)": -15.4, "ωB97M-V in C-PCM": -38.7}, "energy_without_thermal_terms_by_ωB97M-V_kJ_per_mol": -100.9, "centre": "Si2", "centre's_charge": 0.51, "centre's_neighbours": [{"atoms": "Si2–Br5", "group": "Br, which leaves", "length_ang": 3.159, "bond_order": 0.14, "charge": -0.67, "hydrogen_bonds_accepted": 2}, {"atoms": "Si2–Si1", "group": "SiH₃", "length_ang": 2.35, "bond_order": 0.97, "charge": 0.38}, {"atoms": "Si2–Si3", "group": "SiH₃", "length_ang": 2.35, "bond_order": 0.97, "charge": 0.38}, {"atoms": "Si2–Si4", "group": "SiH₃", "length_ang": 2.35, "bond_order": 0.97, "charge": 0.39}, {"atoms": "Si2–F6", "group": "F", "length_ang": 1.681, "bond_order": 0.53, "charge": -0.62, "hydrogen_bonds_accepted": 0}]}], "barrier": {"at_25_C_kJ_per_mol": {"ωB97M-V": 26.2, "PBE0-D3(BJ)": 33.9, "r²SCAN-D4": 28.0, "LC-ωPBE-D3(BJ)": 35.0, "CCSD(T)": 37.0, "ωB97M-V in C-PCM": 25.3}, "range_over_the_methods_kJ_per_mol": 11.7, "that_range_as_percent_of_ωB97M-V's_barrier": 45, "by_ωB97M-V_it_runs": "from the separate reactants to held point 1", "its_parts_by_ωB97M-V_kJ_per_mol": {"energy_in_a_vacuum": -95.4, "the_continuum": 51.5, "zero_point_energy": 10.0, "thermal_enthalpy": -3.0, "minus_T_times_entropy": 63.2}, "the_same_rise_by_the_structures'_B3LYP-D4_kJ_per_mol": 40.4}, "rates": [{"celsius": 25, "barrier_by_ωB97M-V_kJ_per_mol": 26.2, "log10_of_the_rate_per_second_with_1_mol_per_L_of_etchant": {"ωB97M-V": 8.2, "PBE0-D3(BJ)": 6.9, "r²SCAN-D4": 7.9, "LC-ωPBE-D3(BJ)": 6.7, "CCSD(T)": 6.3, "ωB97M-V in C-PCM": 8.4}, "log10_of_the_dilute_rate_constant_from_the_separate_reactants_by_ωB97M-V_L_per_mol_s": 8.2}, {"celsius": 80, "barrier_by_ωB97M-V_kJ_per_mol": 37.5, "log10_of_the_rate_per_second_with_1_mol_per_L_of_etchant": {"ωB97M-V": 7.3, "PBE0-D3(BJ)": 6.2, "r²SCAN-D4": 7.0, "LC-ωPBE-D3(BJ)": 6.0, "CCSD(T)": 5.7, "ωB97M-V in C-PCM": 7.4}}], "ways_into_side_wells": [{"from": "the reactants' complex", "to": "an adduct", "point": "held point 3", "what": "No lower saddle was found for this part, in which Si2–O10 forms. In its place this is the structure relaxed with Si2–O10 held apart, from which DFT falls to the bonded side when it's let go.", "force_left_on_that_bond_eV_per_ang": 0.07, "free_energy_at_25_C_kJ_per_mol": {"ωB97M-V": 40.7, "PBE0-D3(BJ)": 46.7, "r²SCAN-D4": 40.0, "LC-ωPBE-D3(BJ)": 47.0, "CCSD(T)": 49.8, "ωB97M-V in C-PCM": 38.1}, "energy_without_thermal_terms_by_ωB97M-V_kJ_per_mol": -31.9, "centre": "Si2", "centre's_charge": 0.14, "centre's_neighbours": [{"atoms": "Si2–Br5", "group": "Br, which leaves", "length_ang": 2.326, "bond_order": 0.83, "charge": -0.35, "hydrogen_bonds_accepted": 0}, {"atoms": "Si2–Si1", "group": "SiH₃", "length_ang": 2.355, "bond_order": 0.97, "charge": 0.43, "angle_from_the_leaving_atom": 106}, {"atoms": "Si2–Si3", "group": "SiH₃", "length_ang": 2.346, "bond_order": 0.97, "charge": 0.43, "angle_from_the_leaving_atom": 102}, {"atoms": "Si2–Si4", "group": "SiH₃", "length_ang": 2.345, "bond_order": 0.97, "charge": 0.43, "angle_from_the_leaving_atom": 101}, {"atoms": "Si2–O10", "group": "OH₂", "length_ang": 3.368, "bond_order": 0, "charge": -0.84, "hydrogen_bonds_accepted": 0, "angle_from_the_leaving_atom": 171}]}], "net_reaction": {"about": "That bond's reaction with the neutral reagent, between separate molecules in the continuum with no explicit water, each at 1 mol/L but for water, which is pure. Against eight measured equilibria, ωB97M-V's net reactions are 28 kJ/mol (109%) too favourable for the four in which HF replaces a borate's OH, and 6 (47%) off on average for the rest. Against the NBS tables (Wagman et al., J. Phys. Chem. Ref. Data 11, Suppl. 2, 1982), ωB97M-V in SMD hydrates a lone HF 14 kJ/mol (43%) too weakly, and a water 4 kJ/mol (16%) too strongly, which by itself makes the side with HF too high.", "smiles": "F + [SiH3][Si]([SiH3])([SiH3])Br >> Br + F[Si]([SiH3])([SiH3])[SiH3]", "free_energy_at_25_C_kJ_per_mol": {"ωB97M-V": -4.9, "PBE0-D3(BJ)": 5.1, "r²SCAN-D4": -7.2, "LC-ωPBE-D3(BJ)": -0.6, "CCSD(T)": -0.7, "ωB97M-V in C-PCM": -8.6}, "energy_without_thermal_terms_by_ωB97M-V_kJ_per_mol": 3.7}, "starts_in_the_search": 10438, "doubts": ["Some of these results are doubtful; see the notes after them."], "series": ["Si–Br, with H or SiH₃ on the centre, in which what changes is the number of SiH₃ groups on the centre", "Si(SiH₃)₃–Br with each etchant"], "structures_ang": {"the separate cluster": ["Si 1.921 -0.595 1.038", "Si -0.146 0.277 0.353", "Si -1.798 -1.371 0.111", "Si 0.032 1.670 -1.526", "Br -0.856 1.632 2.076", "H 1.742 -1.371 2.292", "H 2.877 0.517 1.278", "H 2.455 -1.486 -0.024", "H -1.923 -2.139 1.376", "H -3.098 -0.729 -0.208", "H -1.415 -2.291 -0.992", "H 0.496 0.867 -2.688", "H -1.294 2.265 -1.833", "H 1.008 2.754 -1.251"], "held point 1": ["Si 1.716 -0.972 -0.255", "Si -0.202 -1.452 -1.510", "Si -0.717 0.082 -3.207", "Si -2.047 -2.258 -0.312", "Br 0.474 -3.360 -2.761", "F -0.851 0.455 -0.152", "F -0.239 2.680 -0.513", "O 1.524 1.219 3.200", "O 1.829 3.259 1.302", "O -0.997 0.409 2.507", "H 1.458 -1.210 1.188", "H 2.853 -1.838 -0.667", "H 2.123 0.443 -0.443", "H -2.019 0.746 -2.940", "H -0.796 -0.595 -4.528", "H 0.338 1.127 -3.284", "H -2.370 -3.658 -0.696", "H -1.765 -2.232 1.147", "H -3.243 -1.416 -0.578", "H -0.510 1.701 -0.369", "H 2.121 0.490 2.971", "H 0.620 0.878 2.978", "H 1.115 3.077 0.662", "H 1.746 2.541 1.971", "H -1.190 -0.504 2.768", "H -0.971 0.388 1.519"], "intermediate 1": ["Si 2.045 -2.278 -0.162", "Si -0.121 -1.410 -0.343", "Si -0.563 -0.050 -2.198", "Si -1.889 -2.715 0.462", "Br -0.220 -3.416 -2.402", "F -0.055 -0.197 0.910", "F 3.162 2.421 2.598", "O -2.003 1.806 1.227", "O 1.752 1.932 0.673", "O -0.240 3.740 0.375", "H 2.790 -1.561 0.917", "H 2.033 -3.719 0.197", "H 2.813 -2.096 -1.420", "H -0.659 1.380 -1.777", "H -1.856 -0.404 -2.839", "H 0.520 -0.137 -3.209", "H -3.025 -2.745 -0.494", "H -1.459 -4.107 0.752", "H -2.405 -2.138 1.740", "H 2.567 2.217 1.811", "H -2.722 1.605 0.608", "H -1.396 1.044 1.157", "H 1.219 1.126 0.816", "H 1.075 2.648 0.528", "H -0.400 3.941 -0.560", "H -0.961 3.113 0.630"], "held point 2": ["Si 2.045 -2.278 -0.162", "Si -0.121 -1.410 -0.343", "Si -0.563 -0.050 -2.198", "Si -1.889 -2.715 0.462", "Br -0.220 -3.416 -2.402", "F -0.055 -0.197 0.910", "F 3.162 2.421 2.598", "O -2.003 1.806 1.227", "O 1.752 1.932 0.673", "O -0.240 3.740 0.375", "H 2.790 -1.561 0.917", "H 2.033 -3.719 0.197", "H 2.813 -2.096 -1.420", "H -0.659 1.380 -1.777", "H -1.856 -0.404 -2.839", "H 0.520 -0.137 -3.209", "H -3.025 -2.745 -0.494", "H -1.459 -4.107 0.752", "H -2.405 -2.138 1.740", "H 2.567 2.217 1.811", "H -2.722 1.605 0.608", "H -1.396 1.044 1.157", "H 1.219 1.126 0.816", "H 1.075 2.648 0.528", "H -0.400 3.941 -0.560", "H -0.961 3.113 0.630"], "the products' complex": ["Si -1.546 -1.946 -2.683", "Si -0.972 0.248 -2.065", "Si 1.226 0.483 -1.264", "Si -2.618 1.402 -0.849", "Br -1.095 -1.297 0.688", "F -0.937 1.063 -3.535", "F 0.033 3.318 2.157", "O 1.980 -2.298 1.516", "O 0.103 0.978 2.828", "O 2.626 -0.003 2.884", "H -1.694 -1.995 -4.169", "H -2.842 -2.375 -2.098", "H -0.494 -2.926 -2.313", "H 1.909 -0.829 -1.136", "H 2.002 1.291 -2.251", "H 1.288 1.193 0.037", "H -3.776 0.533 -0.518", "H -2.085 2.002 0.398", "H -3.132 2.520 -1.696", "H 0.060 2.343 2.411", "H 2.486 -2.378 0.693", "H 1.070 -2.070 1.221", "H 1.047 0.662 2.875", "H -0.323 0.381 2.173", "H 2.479 -0.836 2.369", "H 3.206 0.537 2.327"], "held point 3": ["Si 1.309 1.133 -2.554", "Si 1.364 1.458 -0.223", "Si 1.860 -0.509 0.954", "Si -0.364 2.812 0.605", "Br 3.231 2.780 0.200", "F -1.251 -0.228 1.409", "F -2.731 0.725 2.937", "O -1.498 -2.848 1.169", "O -0.763 -2.932 -1.487", "O -1.393 -0.164 -1.276", "H 1.224 -0.311 -2.885", "H 2.567 1.670 -3.140", "H 0.167 1.856 -3.168", "H 3.309 -0.776 0.732", "H 1.645 -0.331 2.411", "H 1.100 -1.675 0.452", "H -0.322 2.831 2.089", "H -1.707 2.396 0.139", "H -0.105 4.193 0.114", "H -2.076 0.315 2.258", "H -0.865 -3.276 1.765", "H -1.382 -1.875 1.324", "H -0.977 -2.992 -0.523", "H 0.200 -3.022 -1.531", "H -1.140 -1.089 -1.480", "H -1.401 -0.141 -0.293"]}, "notes_on_the_results": {"doubts": ["The highest point of the climb is held point 1, and no saddle, so the barrier is only a rough one."]}, "run_times": ["search by a learned potential (OrbMol-v2) plus a model of solvation (26 atoms): 1,094 s on 32 vCPUs (AMD EPYC).", "convergence of saddles, with the descents to their ends, by B3LYP-D4 in C-PCM water, in PySCF, 5 runs (26 atoms): 483 to 952 s each on 8 vCPUs (AMD EPYC, Intel Xeon).", "relaxation of the lowest candidates by B3LYP-D4 in C-PCM water, in PySCF, 4 runs (14 to 26 atoms): 30 to 2,601 s each on 8 vCPUs (AMD EPYC, Intel Xeon).", "vibrations by B3LYP-D4 in C-PCM water, in PySCF, 6 runs (26 atoms): 411 to 764 s each on 32 vCPUs (AMD EPYC, Intel Xeon).", "def2-TZVPD single points in PySCF, in four functionals in SMD water, and in ωB97M-V also in C-PCM and a vacuum, 13 runs (2 to 26 atoms): 11 to 1,173 s each on 4 vCPUs (AMD EPYC, Intel Xeon).", "search by a learned potential (OrbMol-v2) plus a model of solvation, 6 runs (12 to 26 atoms): 19 to 975 s each on 16 vCPUs (AMD EPYC).", "relaxed scan of a bond by B3LYP-D4 in C-PCM water, in PySCF, 2 runs (26 atoms): 145 to 1,487 s each on 8 vCPUs (Intel Xeon).", "vibrations by B3LYP-D4 in C-PCM water, in PySCF, 2 runs (14 atoms): 146 to 174 s each on 16 vCPUs (AMD EPYC, Intel Xeon).", "relaxation of the lowest candidates by B3LYP-D4 in C-PCM water, in PySCF, 7 runs (2 to 14 atoms): 12 to 130 s each on 4 vCPUs (AMD EPYC, Intel Xeon).", "vibrations by B3LYP-D4 in C-PCM water, in PySCF, 5 runs (2 to 12 atoms): 7 to 189 s each on 4 vCPUs (AMD EPYC, Intel Xeon).", "search by a learned potential (OrbMol-v2) plus a model of solvation, 2 runs (2 atoms): 11 to 18 s each on 4 vCPUs (AMD EPYC)."]}